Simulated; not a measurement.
{"formula": "W2MoS6", "space_group": "P3m1", "property": "Raman spectrum", "method": {"name": "harmonic modes at Γ, from force constants by displacements in r²SCAN+rVV10, and Born charges and Raman tensors by perturbation theory in r²SCAN, with Placzek's formula for a powder's areas at 532 nm and 300 K, off resonance", "program": "The DFT code, with our own scripts for the modes, their symmetries and their areas", "known_error": "In our tests on 40 insulators, half of 110 measured Raman lines were met within 1.4%, and nine in ten within 7%; the line of largest area was the one that is measured strongest in 8 of 10 crystals (whose spectra we took from memory), and no efficiency was set against a measured one."}, "notes": ["Strongest means of largest area. Widths aren't calculated, and a narrow line may stand taller.", "Only a few kinds of bond are examined in naming a mode's motion, so it may also stretch others.", "Polar modes are given at their transverse frequencies, with only the Raman area that is scattered within about 15 cm⁻¹ of those. Their longitudinal and oblique waves scatter at other frequencies, and are left out of the lines, the total and the shares.", "Stability away from Γ wasn't calculated.", "The values leave out spin–orbit coupling."], "caution": "Some of these results are doubtful; see the notes after them.", "values": {"lines_allowed_by_symmetry": 16, "strongest_line_cm-1": 356, "strongest_line_percent_of_area": 36, "strongest_line_efficiency_1e-9_per_cm_per_sr": 1100, "total_efficiency_1e-9_per_cm_per_sr": 3000, "lines": [{"frequency_cm-1": 5, "symmetry": "E", "area_percent_of_strongest": null, "kinetic_energy_and_motion": "W 36%, S 33%, Mo 31%"}, {"frequency_cm-1": 22, "symmetry": "E", "area_percent_of_strongest": null, "kinetic_energy_and_motion": "W 57%, S 29%"}, {"frequency_cm-1": 35, "symmetry": "A1", "area_percent_of_strongest": null, "kinetic_energy_and_motion": "W 65%, S 27%"}, {"frequency_cm-1": 41, "symmetry": "A1", "area_percent_of_strongest": null, "kinetic_energy_and_motion": "Mo 38%, S 34%, W 28%"}, {"frequency_cm-1": 285, "symmetry": "E", "area_percent_of_strongest": "<1", "kinetic_energy_and_motion": "S 100%; stretches Mo–S"}, {"frequency_cm-1": 296, "symmetry": "E", "area_percent_of_strongest": "<1", "kinetic_energy_and_motion": "S 100%; stretches W–S"}, {"frequency_cm-1": 297, "symmetry": "E", "area_percent_of_strongest": "<1", "kinetic_energy_and_motion": "S 100%; stretches W–S"}, {"frequency_cm-1": 356, "symmetry": "E", "area_percent_of_strongest": 16, "kinetic_energy_and_motion": "S 74%, W 26%; stretches W–S"}, {"frequency_cm-1": 356, "symmetry": "E", "area_percent_of_strongest": 100, "kinetic_energy_and_motion": "S 74%, W 26%; stretches W–S"}, {"frequency_cm-1": 385, "symmetry": "E", "area_percent_of_strongest": 61, "kinetic_energy_and_motion": "S 60%, Mo 40%; stretches Mo–S"}, {"frequency_cm-1": 412, "symmetry": "A1", "area_percent_of_strongest": 25, "kinetic_energy_and_motion": "S 100%; stretches Mo–S"}, {"frequency_cm-1": 422, "symmetry": "A1", "area_percent_of_strongest": "<1", "kinetic_energy_and_motion": "S 100%; stretches W–S"}, {"frequency_cm-1": 425, "symmetry": "A1", "area_percent_of_strongest": 74, "kinetic_energy_and_motion": "S 100%; stretches W–S"}, {"frequency_cm-1": 439, "symmetry": "A1", "area_percent_of_strongest": "<1", "kinetic_energy_and_motion": "S 74%, W 25%; stretches W–S"}, {"frequency_cm-1": 441, "symmetry": "A1", "area_percent_of_strongest": "<1", "kinetic_energy_and_motion": "S 75%, W 25%; stretches W–S"}, {"frequency_cm-1": 473, "symmetry": "A1", "area_percent_of_strongest": "<1", "kinetic_energy_and_motion": "S 60%, Mo 39%; stretches Mo–S"}], "optical_modes_by_where_symmetry_allows_them": {"Raman and infrared": "8A1 + 8E"}, "mean_electronic_permittivity": 10.49}, "structure": {"cell": {"a": 3.17, "c": 19.295}, "sites": [["W", "1a", 0, 0, 0], ["W", "1b", "1/3", "2/3", 0.3237], ["Mo", "1a", 0, 0, 0.6467], ["S", "1a", 0, 0, 0.2427], ["S", "1a", 0, 0, 0.4047], ["S", "1b", "1/3", "2/3", 0.081], ["S", "1b", "1/3", "2/3", 0.566], ["S", "1b", "1/3", "2/3", 0.7274], ["S", "1b", "1/3", "2/3", 0.919]], "relaxed_in": "r²SCAN+rVV10", "starting_structure": "a calculated one from the Alexandria database"}, "ground_state": {"method": "r²SCAN+rVV10", "program": "dft", "energy_above_hull_meV_per_atom": 8, "magnetic_order": "none"}, "notes_on_the_results": {"notes": ["Its lines under 50 cm⁻¹ aren't counted among the strongest, in the shares or in the efficiencies. They lie close to the laser's own line, and their areas go nearly as the inverse square of an unsure frequency. As calculated, and in percent of the strongest line above 50 cm⁻¹, those areas are 122 at 5, 12 at 22, 4 at 35 and 2 at 41 cm⁻¹.", "The line at 425 cm⁻¹ is 74% as strong as the strongest, so the calculation's error could make them change places.", "For the three strongest lines above 50 cm⁻¹, the sites with at least 15% of the kinetic energy are: S1 (23%), S2 (23%) and W2 (16%) in the E line at 356 cm⁻¹; S2 (30%), S1 (25%), S6 (24%) and S3 (19%) in the A1 line at 425 cm⁻¹; Mo (40%), S5 (30%) and S4 (30%) in the E line at 385 cm⁻¹. An element's sites are numbered in the structure's order.", "With a least direct gap of only 1.56 eV in r²SCAN+rVV10, the Raman strengths are rough, and in our test a gap of 1.2 eV gave ZnO the wrong strongest line. They grow fast as a gap narrows, so any error in the gap shows in them, and a laser of 2.33 eV that is near the real gap, or above it, gives other strengths, by resonance.", "The lowest frequency is too near zero to tell whether the crystal would distort, since for such a vibration a real one under 20 cm⁻¹ can't be told from an imaginary one.", "The remaining notes are on the crystal's structure and ground state.", "In a separate calculation of its elastic constants at 0 K, a strain lowered the structure's energy, so it came out mechanically unstable. These values are for it undistorted.", "At its size, the gap in r²SCAN+rVV10 is typically 20 to 40% too narrow, by our tests, and can be under half the real one."]}, "run_times": {"this_property": ["r²SCAN+rVV10 finite-difference Γ-point phonons with their ground state (9 atoms, 144 k-points): 51 s on 16 vCPUs (AMD EPYC).", "r²SCAN DFPT permittivity and Born charges with their ground state (9 atoms, 144 k-points, further k-points of its own for the field's response): 28 s on 16 vCPUs (AMD EPYC).", "r²SCAN DFPT Raman tensors and χ⁽²⁾ with their ground state (9 atoms, 98 k-points, 507-point k-mesh for the density and further k-points of its own for the field's response): 3.8 min on 16 vCPUs (AMD EPYC).", "Together these used 82 vCPU-minutes."]}}